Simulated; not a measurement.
{"formula": "Sr3Ti2O5F4", "space_group": "I4/mmm", "property": "spin–orbit splittings at the band edges", "method": {"name": "r²SCAN with spin–orbit coupling", "program": "dft", "known_error": "In our tests on 11 semiconductors with no atom heavier than tellurium, r²SCAN's split-off energies were typically 5% under the measured ones (in Carrier and Wei, arXiv:cond-mat/0403409), while its gaps are usually too narrow, and its spin splittings have had only one test against measurement (Sakano et al., arXiv:1205.3005)."}, "notes": ["The bands, and so the gap, were made self-consistent with spin–orbit coupling, with no atom moved.", "The crystal has an inversion, which with time reversal keeps every level twofold, so no band's spins are split.", "Coordinates of k are in the reciprocal axes of the conventional cell.", "The remaining notes are on the crystal's structure and ground state.", "The gap in r²SCAN is typically 20 to 30% too narrow, by our tests."], "values": {"r²SCAN_gap_without_the_coupling_eV": 2.02, "r²SCAN_gap_with_the_coupling_eV": 2.02, "valence_top_at": "near k = (0.5, 0.5, 0.34)", "conduction_bottom_at": "Γ", "valence_spin_splitting_meV": 0, "valence_spin_splitting_coefficient_α_eV_Å": 0, "conduction_spin_splitting_meV": 0, "conduction_spin_splitting_coefficient_α_eV_Å": 0}, "measured": ["Measured: band gap 3.51 eV (powder, 295 K, diffuse reflectance)."], "structure": {"cell": {"a": 3.889, "c": 23.201}, "sites": [["Sr", "2a", 0, 0, 0], ["Sr", "4e", 0, 0, 0.186], ["Ti", "4e", 0, 0, 0.4174], ["O", "2b", 0, 0, 0.5], ["O", "8g", 0, 0.5, 0.0846], ["F", "4d", 0, 0.5, 0.25], ["F", "4e", 0, 0, 0.3329]], "relaxed_in": "r²SCAN", "starting_structure": "a calculated one from the Open Quantum Materials Database"}, "ground_state": {"method": "r²SCAN", "program": "dft", "energy_above_hull_meV_per_atom": 53, "magnetic_order": "none"}, "notes_on_the_results": {"notes": ["Without the coupling, neither edge is a threefold level that lies clear of the other bands, so no split-off energy is given."]}, "run_times": {"this_property": ["r²SCAN+SOC single point with band energies (14 atoms, 49 k-points, with a search for the band edges): 83 s on 16 vCPUs (AMD EPYC)."]}}